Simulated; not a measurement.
{"material": "amorphous Al₁O₀.₆N₀.₆ on 4H-SiC", "family": "amorphous insulators on GaN and silicon carbide", "design": {"channel": "4H-SiC", "host": "Al", "guest": null, "share": 0.1, "nitrogen": 0.5}, "what": "one periodic stack of amorphous Al₁O₀.₆N₀.₆ and 4H-SiC(0001), with two interfaces", "formula": "Al57C120H24N39O39Si120", "method": "Quenched from the melt with the learned potential PET-MAD, and partly relaxed in r²SCAN with the channel's inner planes held. The barriers use this stack's line-up, HSE06 edges for the channel, and dielectric-dependent PBE0 edges for the vibrating glass. The channel is two mirrored halves, whose backs are capped with hydrogen and face each other across a gap.", "check_against_measurements": {"summary": "Barriers for holes were compared with 18 photoemission values from three groups, mostly of simple oxides on GaN. A change of insulator within one group's values was 0.63 eV off, against 1.03 eV for predicting no change, but among the metal oxides alone it was hardly better than predicting no change. Barriers for electrons failed the same check (1.6 eV off, no better than no change), and oxynitrides, the interface's own dipole and the other properties are unchecked.", "properties": {"barrier for holes": {"bar": "missed, with an error in a change of 0.63 eV, where 0.5 was allowed and predicting no change gives 1.03", "least_change_taken_as_resolved": "0.65 eV"}}, "failed": {"barrier for electrons": "an error in a change of 1.63 eV, against a bar of 0.50 and 1.60 for predicting no change"}}, "known_limit": "Against 12 measured cases on GaN and SiC, ten of this method's conduction edges were within about 0.8 eV, as often high as low. MgO's was about 3 eV too low, and that of an oxide of Al and Ti 1.5 eV too high. So a change in the barrier for electrons between insulators was no better than predicting none.", "caveats": ["By our own rule, a cell is partly crystallised if its cations' strongest Bragg peak is over half a perfect crystal's. Glassy ones have 0.15 to 0.4 of it, and some lie between.", "The hybrid's gaps of these glasses can miss those of real films by about 2 eV either way. Silica's is 9.9 eV against a measured 8.9 (Afanas'ev and Stesmans, 2000), and MgO's barriers on GaN are 2.3 eV for holes and 0.1 for electrons, against a measured 1.2 and 2.8 (Supardan and colleagues, 2019)."], "against_photoemission": "This very pair wasn't compared. In the check's Al₂O₃ on 4H-SiC, the insulator's conduction edge over the channel's valence edge is 0.82 eV below one group's measured value, and the barrier for holes is 0.71 eV above one group's measured value. Nitrogen moves the valence edge, and this design may miss by another amount.", "quench_ps": 13.8, "partly_crystallised": false, "strongest_bragg_peak_of_the_cations": 0.275, "barriers_ev": {"electrons": 0.075, "holes": 1.482}, "r2scan_gap_at_one_k_point_ev": 2.231, "largest_force_left_ev_angstrom": 0.091, "structure_from_learned_potential": {"lattice_angstrom": [[9.228, 5.328, 0.0], [-9.228, 5.328, 0.0], [0.0, 0.0, 45.162]], "sites_fractional": [["Si", 0.0081, 0.5073, 0.6053], ["Si", 0.1708, 0.8418, 0.606], ["Si", 0.0059, 0.0094, 0.6056], ["Si", 0.1676, 0.339, 0.6069], ["Si", 0.339, 0.6812, 0.6101], ["Si", 0.3355, 0.1764, 0.6075], ["Si", 0.5025, 0.5039, 0.6092], ["Si", 0.6751, 0.8456, 0.6079], ["Si", 0.5057, 0.0124, 0.6055], ["Si", 0.6733, 0.3418, 0.6049], ["Si", 0.8388, 0.6724, 0.6066], ["Si", 0.8384, 0.1814, 0.6072], ["C", 0.1717, 0.6756, 0.5932], ["C", 0.3349, 0.0078, 0.5926], ["C", 0.1705, 0.1745, 0.5924], ["C", 0.3363, 0.5081, 0.5951], ["C", 0.5066, 0.8424, 0.5934], ["C", 0.5034, 0.3392, 0.5932], ["C", 0.6707, 0.6736, 0.5943], ["C", 0.8393, 0.0109, 0.5935], ["C", 0.6718, 0.1758, 0.5915], ["C", 0.8399, 0.5083, 0.5922], ["C", 0.0028, 0.8396, 0.5928], ["C", 0.0052, 0.3413, 0.5919], ["Si", 0.1681, 0.6683, 0.5512], ["Si", 0.3334, 0.0013, 0.5509], ["Si", 0.1675, 0.1681, 0.5508], ["Si", 0.334, 0.5019, 0.5523], ["Si", 0.501, 0.8342, 0.5516], ["Si", 0.5, 0.334, 0.5513], ["Si", 0.6668, 0.6677, 0.5518], ["Si", 0.8338, 0.0017, 0.5513], ["Si", 0.6675, 0.1678, 0.5505], ["Si", 0.8343, 0.5014, 0.5506], ["Si", 0.0001, 0.834, 0.5508], ["Si", 0.0008, 0.3343, 0.5507], ["C", 0.1667, 0.5, 0.5372], ["C", 0.3333, 0.8333, 0.5372], ["C", 0.1667, 1.0, 0.5372], ["C", 0.3333, 0.3333, 0.5372], ["C", 0.5, 0.6667, 0.5372], ["C", 0.5, 0.1667, 0.5372], ["C", 0.6667, 0.5, 0.5372], ["C", 0.8333, 0.8333, 0.5372], ["C", 0.6667, 1.0, 0.5372], ["C", 0.8333, 0.3333, 0.5372], ["C", 0.0, 0.6667, 0.5372], ["C", 0.0, 0.1667, 0.5372], ["Si", 0.1667, 0.5, 0.4953], ["Si", 0.3333, 0.8333, 0.4953], ["Si", 0.1667, 1.0, 0.4953], ["Si", 0.3333, 0.3333, 0.4953], ["Si", 0.5, 0.6667, 0.4953], ["Si", 0.5, 0.1667, 0.4953], ["Si", 0.6667, 0.5, 0.4953], ["Si", 0.8333, 0.8333, 0.4953], ["Si", 0.6667, 1.0, 0.4953], ["Si", 0.8333, 0.3333, 0.4953], ["Si", 0.0, 0.6667, 0.4953], ["Si", 0.0, 0.1667, 0.4953], ["C", 0.1667, 0.6667, 0.4813], ["C", 0.3333, 0.0, 0.4813], ["C", 0.1667, 0.1667, 0.4813], ["C", 0.3333, 0.5, 0.4813], ["C", 0.5, 0.8333, 0.4813], ["C", 0.5, 0.3333, 0.4813], ["C", 0.6667, 0.6667, 0.4813], ["C", 0.8333, 0.0, 0.4813], ["C", 0.6667, 0.1667, 0.4813], ["C", 0.8333, 0.5, 0.4813], ["C", 0.0, 0.8333, 0.4813], ["C", 0.0, 0.3333, 0.4813], ["Si", 0.1667, 0.6667, 0.4395], ["Si", 0.3333, 0.0, 0.4395], ["Si", 0.1667, 0.1667, 0.4395], ["Si", 0.3333, 0.5, 0.4395], ["Si", 0.5, 0.8333, 0.4395], ["Si", 0.5, 0.3333, 0.4395], ["Si", 0.6667, 0.6667, 0.4395], ["Si", 0.8333, 0.0, 0.4395], ["Si", 0.6667, 0.1667, 0.4395], ["Si", 0.8333, 0.5, 0.4395], ["Si", 0.0, 0.8333, 0.4395], ["Si", 0.0, 0.3333, 0.4395], ["C", 1.0, 0.5, 0.4257], ["C", 0.1667, 0.8333, 0.4257], ["C", 0.0, 0.0, 0.4257], ["C", 0.1667, 0.3333, 0.4257], ["C", 0.3333, 0.6667, 0.4257], ["C", 0.3333, 0.1667, 0.4257], ["C", 0.5, 0.5, 0.4257], ["C", 0.6667, 0.8333, 0.4257], ["C", 0.5, 1.0, 0.4257], ["C", 0.6667, 0.3333, 0.4257], ["C", 0.8333, 0.6667, 0.4257], ["C", 0.8333, 0.1667, 0.4257], ["Si", 1.0, 0.5, 0.3838], ["Si", 0.1667, 0.8333, 0.3838], ["Si", 0.0, 0.0, 0.3838], ["Si", 0.1667, 0.3333, 0.3838], ["Si", 0.3333, 0.6667, 0.3838], ["Si", 0.3333, 0.1667, 0.3838], ["Si", 0.5, 0.5, 0.3838], ["Si", 0.6667, 0.8333, 0.3838], ["Si", 0.5, 1.0, 0.3838], ["Si", 0.6667, 0.3333, 0.3838], ["Si", 0.8333, 0.6667, 0.3838], ["Si", 0.8333, 0.1667, 0.3838], ["C", 0.1667, 0.6667, 0.3698], ["C", 0.3333, 0.0, 0.3698], ["C", 0.1667, 0.1667, 0.3698], ["C", 0.3333, 0.5, 0.3698], ["C", 0.5, 0.8333, 0.3698], ["C", 0.5, 0.3333, 0.3698], ["C", 0.6667, 0.6667, 0.3698], ["C", 0.8333, 0.0, 0.3698], ["C", 0.6667, 0.1667, 0.3698], ["C", 0.8333, 0.5, 0.3698], ["C", 0.0, 0.8333, 0.3698], ["C", 0.0, 0.3333, 0.3698], ["H", 0.1667, 0.6667, 0.3461], ["H", 0.3333, 0.0, 0.3461], ["H", 0.1667, 0.1667, 0.3461], ["H", 0.3333, 0.5, 0.3461], ["H", 0.5, 0.8333, 0.3461], ["H", 0.5, 0.3333, 0.3461], ["H", 0.6667, 0.6667, 0.3461], ["H", 0.8333, 0.0, 0.3461], ["H", 0.6667, 0.1667, 0.3461], ["H", 0.8333, 0.5, 0.3461], ["H", 0.0, 0.8333, 0.3461], ["H", 0.0, 0.3333, 0.3461], ["Si", 0.999, 0.5002, 0.9993], ["Si", 0.1672, 0.8326, 0.0], ["Si", 0.9943, 0.9958, 0.0008], ["Si", 0.167, 0.3346, 0.9985], ["Si", 0.3351, 0.6671, 0.9974], ["Si", 0.3299, 0.1658, 0.9993], ["Si", 0.4994, 0.499, 0.999], ["Si", 0.6657, 0.835, 0.0003], ["Si", 0.5042, 0.0018, 0.0015], ["Si", 0.6665, 0.334, 0.9997], ["Si", 0.8341, 0.6682, 0.9991], ["Si", 0.834, 0.1627, 0.9991], ["C", 0.1681, 0.666, 0.0131], ["C", 0.3347, 0.0005, 0.0134], ["C", 0.163, 0.1653, 0.0131], ["C", 0.3329, 0.5008, 0.013], ["C", 0.499, 0.8326, 0.0135], ["C", 0.4985, 0.3324, 0.014], ["C", 0.6661, 0.6675, 0.013], ["C", 0.8308, 0.9984, 0.0151], ["C", 0.6706, 0.1683, 0.0141], ["C", 0.8332, 0.5014, 0.0131], ["C", 0.0008, 0.8331, 0.0141], ["C", 0.999, 0.3322, 0.0127], ["Si", 0.1672, 0.6663, 0.0552], ["Si", 0.3336, 0.0004, 0.0556], ["Si", 0.1663, 0.1669, 0.0553], ["Si", 0.3329, 0.5001, 0.055], ["Si", 0.4995, 0.8327, 0.0557], ["Si", 0.4996, 0.3332, 0.0555], ["Si", 0.6665, 0.6667, 0.0553], ["Si", 0.8328, 0.9998, 0.0562], ["Si", 0.6678, 0.1672, 0.0558], ["Si", 0.8332, 0.5004, 0.0553], ["Si", 0.0001, 0.8332, 0.0557], ["Si", 0.9998, 0.333, 0.0551], ["C", 0.1667, 0.5, 0.0696], ["C", 0.3333, 0.8333, 0.0696], ["C", 0.1667, 1.0, 0.0696], ["C", 0.3333, 0.3333, 0.0696], ["C", 0.5, 0.6667, 0.0696], ["C", 0.5, 0.1667, 0.0696], ["C", 0.6667, 0.5, 0.0696], ["C", 0.8333, 0.8333, 0.0696], ["C", 0.6667, 1.0, 0.0696], ["C", 0.8333, 0.3333, 0.0696], ["C", 0.0, 0.6667, 0.0696], ["C", 0.0, 0.1667, 0.0696], ["Si", 0.1667, 0.5, 0.1115], ["Si", 0.3333, 0.8333, 0.1115], ["Si", 0.1667, 1.0, 0.1115], ["Si", 0.3333, 0.3333, 0.1115], ["Si", 0.5, 0.6667, 0.1115], ["Si", 0.5, 0.1667, 0.1115], ["Si", 0.6667, 0.5, 0.1115], ["Si", 0.8333, 0.8333, 0.1115], ["Si", 0.6667, 1.0, 0.1115], ["Si", 0.8333, 0.3333, 0.1115], ["Si", 0.0, 0.6667, 0.1115], ["Si", 0.0, 0.1667, 0.1115], ["C", 0.1667, 0.6667, 0.1255], ["C", 0.3333, 0.0, 0.1255], ["C", 0.1667, 0.1667, 0.1255], ["C", 0.3333, 0.5, 0.1255], ["C", 0.5, 0.8333, 0.1255], ["C", 0.5, 0.3333, 0.1255], ["C", 0.6667, 0.6667, 0.1255], ["C", 0.8333, 0.0, 0.1255], ["C", 0.6667, 0.1667, 0.1255], ["C", 0.8333, 0.5, 0.1255], ["C", 0.0, 0.8333, 0.1255], ["C", 0.0, 0.3333, 0.1255], ["Si", 0.1667, 0.6667, 0.1673], ["Si", 0.3333, 0.0, 0.1673], ["Si", 0.1667, 0.1667, 0.1673], ["Si", 0.3333, 0.5, 0.1673], ["Si", 0.5, 0.8333, 0.1673], ["Si", 0.5, 0.3333, 0.1673], ["Si", 0.6667, 0.6667, 0.1673], ["Si", 0.8333, 0.0, 0.1673], ["Si", 0.6667, 0.1667, 0.1673], ["Si", 0.8333, 0.5, 0.1673], ["Si", 0.0, 0.8333, 0.1673], ["Si", 0.0, 0.3333, 0.1673], ["C", 1.0, 0.5, 0.1811], ["C", 0.1667, 0.8333, 0.1811], ["C", 0.0, 0.0, 0.1811], ["C", 0.1667, 0.3333, 0.1811], ["C", 0.3333, 0.6667, 0.1811], ["C", 0.3333, 0.1667, 0.1811], ["C", 0.5, 0.5, 0.1811], ["C", 0.6667, 0.8333, 0.1811], ["C", 0.5, 1.0, 0.1811], ["C", 0.6667, 0.3333, 0.1811], ["C", 0.8333, 0.6667, 0.1811], ["C", 0.8333, 0.1667, 0.1811], ["Si", 1.0, 0.5, 0.223], ["Si", 0.1667, 0.8333, 0.223], ["Si", 0.0, 0.0, 0.223], ["Si", 0.1667, 0.3333, 0.223], ["Si", 0.3333, 0.6667, 0.223], ["Si", 0.3333, 0.1667, 0.223], ["Si", 0.5, 0.5, 0.223], ["Si", 0.6667, 0.8333, 0.223], ["Si", 0.5, 1.0, 0.223], ["Si", 0.6667, 0.3333, 0.223], ["Si", 0.8333, 0.6667, 0.223], ["Si", 0.8333, 0.1667, 0.223], ["C", 0.1667, 0.6667, 0.237], ["C", 0.3333, 0.0, 0.237], ["C", 0.1667, 0.1667, 0.237], ["C", 0.3333, 0.5, 0.237], ["C", 0.5, 0.8333, 0.237], ["C", 0.5, 0.3333, 0.237], ["C", 0.6667, 0.6667, 0.237], ["C", 0.8333, 0.0, 0.237], ["C", 0.6667, 0.1667, 0.237], ["C", 0.8333, 0.5, 0.237], ["C", 0.0, 0.8333, 0.237], ["C", 0.0, 0.3333, 0.237], ["H", 0.1667, 0.6667, 0.2607], ["H", 0.3333, 0.0, 0.2607], ["H", 0.1667, 0.1667, 0.2607], ["H", 0.3333, 0.5, 0.2607], ["H", 0.5, 0.8333, 0.2607], ["H", 0.5, 0.3333, 0.2607], ["H", 0.6667, 0.6667, 0.2607], ["H", 0.8333, 0.0, 0.2607], ["H", 0.6667, 0.1667, 0.2607], ["H", 0.8333, 0.5, 0.2607], ["H", 0.0, 0.8333, 0.2607], ["H", 0.0, 0.3333, 0.2607], ["O", 0.942, 0.1138, 0.7545], ["N", 0.3548, 0.0086, 0.6984], ["O", 0.7048, 0.1385, 0.9133], ["N", 0.6591, 0.0456, 0.6893], ["Al", 0.1761, 0.8879, 0.7153], ["N", 0.8495, 0.6726, 0.6467], ["Al", 0.2983, 0.2899, 0.8178], ["N", 0.9314, 0.5996, 0.8084], ["N", 0.0139, 0.2847, 0.9105], ["O", 0.4207, 0.081, 0.9178], ["N", 0.1349, 0.7164, 0.8527], ["Al", 0.9433, 0.945, 0.8877], ["N", 0.8374, 0.2007, 0.6447], ["Al", 0.7163, 0.09, 0.8201], ["O", 0.0018, 0.5031, 0.9631], ["N", 0.9819, 0.8925, 0.7884], ["O", 0.6082, 0.3059, 0.8902], ["Al", 0.3766, 0.6911, 0.922], ["Al", 0.0769, 0.023, 0.8229], ["Al", 0.2502, 0.4144, 0.7187], ["O", 0.2235, 0.0292, 0.7431], ["Al", 0.0027, 0.3416, 0.6697], ["O", 0.3383, 0.4104, 0.7868], ["O", 0.1418, 0.3152, 0.6432], ["N", 0.2314, 0.8169, 0.7839], ["N", 0.0294, 0.9047, 0.8552], ["O", 0.6556, 0.3198, 0.9639], ["N", 0.325, 0.1775, 0.6464], ["O", 0.4394, 0.5405, 0.7379], ["Al", 0.5058, 0.1691, 0.9498], ["Al", 0.6477, 0.992, 0.94], ["O", 0.1558, 0.5203, 0.8073], ["Al", 0.5942, 0.1741, 0.7668], ["N", 0.5248, 0.8687, 0.9071], ["Al", 0.6712, 0.6706, 0.6589], ["Al", 0.6259, 0.491, 0.8291], ["O", 0.161, 0.883, 0.9071], ["Al", 0.1095, 0.5534, 0.8741], ["Al", 0.059, 0.3516, 0.8312], ["O", 0.106, 0.2072, 0.8261], ["Al", 0.0049, 0.1542, 0.9419], ["Al", 0.6636, 0.8503, 0.8848], ["N", 0.8818, 0.4244, 0.6948], ["O", 0.178, 0.4738, 0.6891], ["Al", 0.5047, 0.4551, 0.7663], ["O", 0.3865, 0.5472, 0.9033], ["Al", 0.4335, 0.2634, 0.8785], ["N", 0.6488, 0.3314, 0.825], ["Al", 0.1575, 0.1873, 0.668], ["N", 0.5182, 0.5021, 0.6466], ["Al", 0.4563, 0.3423, 0.6706], ["N", 0.3346, 0.1715, 0.9611], ["Al", 0.9334, 0.0208, 0.7197], ["O", 0.9668, 0.985, 0.9644], ["Al", 0.8376, 0.729, 0.72], ["N", 0.1647, 0.3302, 0.9594], ["Al", 0.5911, 0.7386, 0.8092], ["Al", 0.8442, 0.1938, 0.8854], ["N", 0.7667, 0.8429, 0.7384], ["O", 0.6727, 0.8495, 0.9629], ["Al", 0.4971, 0.9597, 0.7117], ["N", 0.1187, 0.4418, 0.7472], ["Al", 0.2707, 0.5339, 0.7777], ["O", 0.6741, 0.6521, 0.6976], ["Al", 0.1877, 0.9626, 0.7797], ["N", 0.4561, 0.7707, 0.7019], ["Al", 0.342, 0.0181, 0.6585], ["Al", 0.5247, 0.867, 0.6621], ["O", 0.557, 0.7191, 0.8494], ["O", 0.5803, 0.2964, 0.6911], ["O", 0.6987, 0.3548, 0.6415], ["Al", 0.2414, 0.0727, 0.9235], ["Al", 0.94, 0.2779, 0.7638], ["O", 0.4386, 0.7193, 0.7866], ["Al", 0.8575, 0.6711, 0.781], ["N", 0.3472, 0.7167, 0.6465], ["O", 0.8409, 0.0254, 0.8728], ["N", 0.5318, 0.3029, 0.7496], ["N", 0.4404, 0.3992, 0.8469], ["Al", 0.4632, 0.1377, 0.8252], ["O", 0.505, 0.9957, 0.7489], ["Al", 0.0163, 0.5437, 0.7247], ["Al", 0.7227, 0.3844, 0.7242], ["Al", 0.7443, 0.3949, 0.8657], ["O", 0.8368, 0.1399, 0.9622], ["O", 0.0624, 0.0577, 0.9157], ["N", 0.2047, 0.4533, 0.8603], ["Al", 0.8083, 0.0471, 0.6682], ["O", 0.0069, 0.5023, 0.6422], ["Al", 0.5744, 0.7156, 0.7211], ["Al", 0.9506, 0.7039, 0.8456], ["N", 0.2797, 0.1124, 0.8077], ["Al", 0.1322, 0.7429, 0.9317], ["O", 0.7264, 0.9288, 0.8038], ["O", 0.7709, 0.5764, 0.8576], ["Al", 0.0035, 0.849, 0.6606], ["N", 0.3024, 0.2844, 0.6999], ["O", 0.1679, 0.8347, 0.9641], ["O", 0.3449, 0.6746, 0.9613], ["Al", 0.408, 0.5453, 0.8637], ["O", 0.525, 0.0173, 0.9646], ["N", 0.6873, 0.8527, 0.6474], ["Al", 0.0816, 0.4387, 0.9383], ["O", 0.8369, 0.685, 0.9633], ["N", 0.782, 0.8064, 0.9064], ["N", 0.862, 0.5919, 0.7411], ["Al", 0.5391, 0.0727, 0.8892], ["Al", 0.2058, 0.9046, 0.8681], ["O", 0.1545, 0.7086, 0.7074], ["O", 0.0161, 0.006, 0.6428], ["Al", 0.3774, 0.1785, 0.722], ["Al", 0.2743, 0.6638, 0.684], ["O", 0.6777, 0.1117, 0.8577], ["Al", 0.6631, 0.1916, 0.6652], ["N", 0.547, 0.0586, 0.8013], ["N", 0.9845, 0.1495, 0.6889], ["N", 0.1672, 0.6106, 0.9137], ["Al", 0.8431, 0.4006, 0.8162], ["N", 0.3879, 0.0707, 0.8624], ["O", 0.4898, 0.4913, 0.9631], ["N", 0.9192, 0.3959, 0.8596], ["O", 0.774, 0.2776, 0.7504], ["N", 0.5077, 0.031, 0.643], ["Al", 0.3465, 0.3442, 0.9454], ["Al", 0.4241, 0.8852, 0.7818], ["Al", 0.1999, 0.3502, 0.8945], ["Al", 0.8488, 0.9427, 0.7743], ["N", 0.3126, 0.2696, 0.9063], ["O", 0.1683, 0.8641, 0.6439], ["N", 0.0029, 0.877, 0.7009], ["Al", 0.8091, 0.8135, 0.9454], ["Al", 0.1331, 0.6762, 0.8114], ["N", 0.8889, 0.2603, 0.8045], ["Al", 0.8566, 0.5023, 0.6602], ["N", 0.6482, 0.6036, 0.7937]]}, "structure_after_r2scan": {"lattice_angstrom": [[9.228, 5.328, 0.0], [-9.228, 5.328, 0.0], [0.0, 0.0, 45.162]], "sites_fractional": [["Si", 0.0051, 0.5012, 0.6056], ["Si", 0.1676, 0.8359, 0.6061], ["Si", 0.0034, 0.0035, 0.6058], ["Si", 0.1639, 0.3326, 0.6071], ["Si", 0.3356, 0.6745, 0.6103], ["Si", 0.3325, 0.1703, 0.6077], ["Si", 0.4984, 0.4969, 0.6095], ["Si", 0.6721, 0.839, 0.6082], ["Si", 0.5023, 0.006, 0.6058], ["Si", 0.6701, 0.3353, 0.6051], ["Si", 0.8355, 0.6657, 0.6068], ["Si", 0.8351, 0.1744, 0.6075], ["C", 0.1686, 0.6701, 0.5935], ["C", 0.3322, 0.0024, 0.5928], ["C", 0.1679, 0.1693, 0.5927], ["C", 0.333, 0.5022, 0.5954], ["C", 0.5039, 0.8369, 0.5937], ["C", 0.5009, 0.3338, 0.5934], ["C", 0.6676, 0.6678, 0.5946], ["C", 0.8368, 0.0051, 0.5938], ["C", 0.6688, 0.17, 0.5917], ["C", 0.837, 0.5023, 0.5925], ["C", 1.0, 0.8341, 0.593], ["C", 0.0021, 0.3357, 0.5922], ["Si", 0.1674, 0.6673, 0.5513], ["Si", 0.3329, 0.0004, 0.551], ["Si", 0.1671, 0.1673, 0.5509], ["Si", 0.3333, 0.5006, 0.5524], ["Si", 0.5007, 0.8334, 0.5517], ["Si", 0.4995, 0.3329, 0.5514], ["Si", 0.6663, 0.6666, 0.5518], ["Si", 0.8335, 0.001, 0.5514], ["Si", 0.6671, 0.1669, 0.5506], ["Si", 0.8339, 0.5005, 0.5507], ["Si", 0.9997, 0.8331, 0.5509], ["Si", 0.0003, 0.3335, 0.5508], ["C", 0.1667, 0.5, 0.5372], ["C", 0.3333, 0.8333, 0.5372], ["C", 0.1667, 1.0, 0.5372], ["C", 0.3333, 0.3333, 0.5372], ["C", 0.5, 0.6667, 0.5372], ["C", 0.5, 0.1667, 0.5372], ["C", 0.6667, 0.5, 0.5372], ["C", 0.8333, 0.8333, 0.5372], ["C", 0.6667, 1.0, 0.5372], ["C", 0.8333, 0.3333, 0.5372], ["C", 0.0, 0.6667, 0.5372], ["C", 0.0, 0.1667, 0.5372], ["Si", 0.1667, 0.5, 0.4953], ["Si", 0.3333, 0.8333, 0.4953], ["Si", 0.1667, 1.0, 0.4953], ["Si", 0.3333, 0.3333, 0.4953], ["Si", 0.5, 0.6667, 0.4953], ["Si", 0.5, 0.1667, 0.4953], ["Si", 0.6667, 0.5, 0.4953], ["Si", 0.8333, 0.8333, 0.4953], ["Si", 0.6667, 1.0, 0.4953], ["Si", 0.8333, 0.3333, 0.4953], ["Si", 0.0, 0.6667, 0.4953], ["Si", 0.0, 0.1667, 0.4953], ["C", 0.1667, 0.6667, 0.4813], ["C", 0.3333, 0.0, 0.4813], ["C", 0.1667, 0.1667, 0.4813], ["C", 0.3333, 0.5, 0.4813], ["C", 0.5, 0.8333, 0.4813], ["C", 0.5, 0.3333, 0.4813], ["C", 0.6667, 0.6667, 0.4813], ["C", 0.8333, 0.0, 0.4813], ["C", 0.6667, 0.1667, 0.4813], ["C", 0.8333, 0.5, 0.4813], ["C", 0.0, 0.8333, 0.4813], ["C", 0.0, 0.3333, 0.4813], ["Si", 0.1667, 0.6667, 0.4395], ["Si", 0.3333, 0.0, 0.4395], ["Si", 0.1667, 0.1667, 0.4395], ["Si", 0.3333, 0.5, 0.4395], ["Si", 0.5, 0.8333, 0.4395], ["Si", 0.5, 0.3333, 0.4395], ["Si", 0.6667, 0.6667, 0.4395], ["Si", 0.8333, 0.0, 0.4395], ["Si", 0.6667, 0.1667, 0.4395], ["Si", 0.8333, 0.5, 0.4395], ["Si", 0.0, 0.8333, 0.4395], ["Si", 0.0, 0.3333, 0.4395], ["C", 1.0, 0.5, 0.4257], ["C", 0.1667, 0.8333, 0.4257], ["C", 0.0, 0.0, 0.4257], ["C", 0.1667, 0.3333, 0.4257], ["C", 0.3333, 0.6667, 0.4257], ["C", 0.3333, 0.1667, 0.4257], ["C", 0.5, 0.5, 0.4257], ["C", 0.6667, 0.8333, 0.4257], ["C", 0.5, 1.0, 0.4257], ["C", 0.6667, 0.3333, 0.4257], ["C", 0.8333, 0.6667, 0.4257], ["C", 0.8333, 0.1667, 0.4257], ["Si", 1.0, 0.5, 0.3838], ["Si", 0.1667, 0.8333, 0.3838], ["Si", 0.0, 0.0, 0.3838], ["Si", 0.1667, 0.3333, 0.3838], ["Si", 0.3333, 0.6667, 0.3838], ["Si", 0.3333, 0.1667, 0.3838], ["Si", 0.5, 0.5, 0.3838], ["Si", 0.6667, 0.8333, 0.3838], ["Si", 0.5, 1.0, 0.3838], ["Si", 0.6667, 0.3333, 0.3838], ["Si", 0.8333, 0.6667, 0.3838], ["Si", 0.8333, 0.1667, 0.3838], ["C", 0.1667, 0.6667, 0.3698], ["C", 0.3333, 0.0, 0.3698], ["C", 0.1667, 0.1667, 0.3698], ["C", 0.3333, 0.5, 0.3698], ["C", 0.5, 0.8333, 0.3698], ["C", 0.5, 0.3333, 0.3698], ["C", 0.6667, 0.6667, 0.3698], ["C", 0.8333, 0.0, 0.3698], ["C", 0.6667, 0.1667, 0.3698], ["C", 0.8333, 0.5, 0.3698], ["C", 0.0, 0.8333, 0.3698], ["C", 0.0, 0.3333, 0.3698], ["H", 0.1667, 0.6667, 0.3461], ["H", 0.3333, 0.0, 0.3461], ["H", 0.1667, 0.1667, 0.3461], ["H", 0.3333, 0.5, 0.3461], ["H", 0.5, 0.8333, 0.3461], ["H", 0.5, 0.3333, 0.3461], ["H", 0.6667, 0.6667, 0.3461], ["H", 0.8333, 0.0, 0.3461], ["H", 0.6667, 0.1667, 0.3461], ["H", 0.8333, 0.5, 0.3461], ["H", 0.0, 0.8333, 0.3461], ["H", 0.0, 0.3333, 0.3461], ["Si", 0.9982, 0.4989, 0.9992], ["Si", 0.1651, 0.8298, 0.0004], ["Si", 0.992, 0.9916, 0.0015], ["Si", 0.1645, 0.33, 0.9985], ["Si", 0.3329, 0.6642, 0.9977], ["Si", 0.3292, 0.1618, 0.9994], ["Si", 0.496, 0.4944, 0.9988], ["Si", 0.6637, 0.8314, 0.0008], ["Si", 0.5019, 0.9985, 0.0016], ["Si", 0.664, 0.3296, 0.9995], ["Si", 0.8318, 0.6641, 0.9995], ["Si", 0.8312, 0.1589, 0.9993], ["C", 0.1663, 0.6635, 0.0132], ["C", 0.3329, 0.9971, 0.0136], ["C", 0.1619, 0.1619, 0.0131], ["C", 0.3307, 0.4976, 0.0128], ["C", 0.4973, 0.8297, 0.0135], ["C", 0.4973, 0.3298, 0.0139], ["C", 0.6634, 0.6634, 0.0129], ["C", 0.8291, 0.9955, 0.0153], ["C", 0.6684, 0.1651, 0.0142], ["C", 0.8315, 0.4976, 0.0129], ["C", 0.9987, 0.8296, 0.0144], ["C", 0.9973, 0.3302, 0.0123], ["Si", 0.1669, 0.6658, 0.0553], ["Si", 0.3333, 0.9998, 0.0556], ["Si", 0.166, 0.1662, 0.0553], ["Si", 0.3324, 0.4995, 0.055], ["Si", 0.4992, 0.8322, 0.0557], ["Si", 0.4994, 0.3327, 0.0554], ["Si", 0.6658, 0.6658, 0.0553], ["Si", 0.8323, 0.9993, 0.0563], ["Si", 0.6676, 0.1667, 0.0557], ["Si", 0.8329, 0.4996, 0.0552], ["Si", 0.9997, 0.8325, 0.0558], ["Si", 0.9994, 0.3326, 0.055], ["C", 0.1667, 0.5, 0.0696], ["C", 0.3333, 0.8333, 0.0696], ["C", 0.1667, 1.0, 0.0696], ["C", 0.3333, 0.3333, 0.0696], ["C", 0.5, 0.6667, 0.0696], ["C", 0.5, 0.1667, 0.0696], ["C", 0.6667, 0.5, 0.0696], ["C", 0.8333, 0.8333, 0.0696], ["C", 0.6667, 1.0, 0.0696], ["C", 0.8333, 0.3333, 0.0696], ["C", 0.0, 0.6667, 0.0696], ["C", 0.0, 0.1667, 0.0696], ["Si", 0.1667, 0.5, 0.1115], ["Si", 0.3333, 0.8333, 0.1115], ["Si", 0.1667, 1.0, 0.1115], ["Si", 0.3333, 0.3333, 0.1115], ["Si", 0.5, 0.6667, 0.1115], ["Si", 0.5, 0.1667, 0.1115], ["Si", 0.6667, 0.5, 0.1115], ["Si", 0.8333, 0.8333, 0.1115], ["Si", 0.6667, 1.0, 0.1115], ["Si", 0.8333, 0.3333, 0.1115], ["Si", 0.0, 0.6667, 0.1115], ["Si", 0.0, 0.1667, 0.1115], ["C", 0.1667, 0.6667, 0.1255], ["C", 0.3333, 0.0, 0.1255], ["C", 0.1667, 0.1667, 0.1255], ["C", 0.3333, 0.5, 0.1255], ["C", 0.5, 0.8333, 0.1255], ["C", 0.5, 0.3333, 0.1255], ["C", 0.6667, 0.6667, 0.1255], ["C", 0.8333, 0.0, 0.1255], ["C", 0.6667, 0.1667, 0.1255], ["C", 0.8333, 0.5, 0.1255], ["C", 0.0, 0.8333, 0.1255], ["C", 0.0, 0.3333, 0.1255], ["Si", 0.1667, 0.6667, 0.1673], ["Si", 0.3333, 0.0, 0.1673], ["Si", 0.1667, 0.1667, 0.1673], ["Si", 0.3333, 0.5, 0.1673], ["Si", 0.5, 0.8333, 0.1673], ["Si", 0.5, 0.3333, 0.1673], ["Si", 0.6667, 0.6667, 0.1673], ["Si", 0.8333, 0.0, 0.1673], ["Si", 0.6667, 0.1667, 0.1673], ["Si", 0.8333, 0.5, 0.1673], ["Si", 0.0, 0.8333, 0.1673], ["Si", 0.0, 0.3333, 0.1673], ["C", 1.0, 0.5, 0.1811], ["C", 0.1667, 0.8333, 0.1811], ["C", 0.0, 0.0, 0.1811], ["C", 0.1667, 0.3333, 0.1811], ["C", 0.3333, 0.6667, 0.1811], ["C", 0.3333, 0.1667, 0.1811], ["C", 0.5, 0.5, 0.1811], ["C", 0.6667, 0.8333, 0.1811], ["C", 0.5, 1.0, 0.1811], ["C", 0.6667, 0.3333, 0.1811], ["C", 0.8333, 0.6667, 0.1811], ["C", 0.8333, 0.1667, 0.1811], ["Si", 1.0, 0.5, 0.223], ["Si", 0.1667, 0.8333, 0.223], ["Si", 0.0, 0.0, 0.223], ["Si", 0.1667, 0.3333, 0.223], ["Si", 0.3333, 0.6667, 0.223], ["Si", 0.3333, 0.1667, 0.223], ["Si", 0.5, 0.5, 0.223], ["Si", 0.6667, 0.8333, 0.223], ["Si", 0.5, 1.0, 0.223], ["Si", 0.6667, 0.3333, 0.223], ["Si", 0.8333, 0.6667, 0.223], ["Si", 0.8333, 0.1667, 0.223], ["C", 0.1667, 0.6667, 0.237], ["C", 0.3333, 0.0, 0.237], ["C", 0.1667, 0.1667, 0.237], ["C", 0.3333, 0.5, 0.237], ["C", 0.5, 0.8333, 0.237], ["C", 0.5, 0.3333, 0.237], ["C", 0.6667, 0.6667, 0.237], ["C", 0.8333, 0.0, 0.237], ["C", 0.6667, 0.1667, 0.237], ["C", 0.8333, 0.5, 0.237], ["C", 0.0, 0.8333, 0.237], ["C", 0.0, 0.3333, 0.237], ["H", 0.1667, 0.6667, 0.2607], ["H", 0.3333, 0.0, 0.2607], ["H", 0.1667, 0.1667, 0.2607], ["H", 0.3333, 0.5, 0.2607], ["H", 0.5, 0.8333, 0.2607], ["H", 0.5, 0.3333, 0.2607], ["H", 0.6667, 0.6667, 0.2607], ["H", 0.8333, 0.0, 0.2607], ["H", 0.6667, 0.1667, 0.2607], ["H", 0.8333, 0.5, 0.2607], ["H", 0.0, 0.8333, 0.2607], ["H", 0.0, 0.3333, 0.2607], ["O", 0.9349, 0.0944, 0.7551], ["N", 0.3469, 0.9944, 0.6988], ["O", 0.6916, 0.1194, 0.9133], ["N", 0.6517, 0.0329, 0.6897], ["Al", 0.168, 0.8716, 0.7155], ["N", 0.8443, 0.6627, 0.647], ["Al", 0.287, 0.2669, 0.8178], ["N", 0.9182, 0.5744, 0.8087], ["N", 0.0009, 0.2636, 0.9108], ["O", 0.411, 0.0622, 0.918], ["N", 0.1216, 0.6928, 0.8526], ["Al", 0.9319, 0.9251, 0.888], ["N", 0.832, 0.1896, 0.6452], ["Al", 0.7035, 0.0657, 0.8204], ["O", 0.0071, 0.5079, 0.9625], ["N", 0.9708, 0.8692, 0.7893], ["O", 0.5971, 0.3008, 0.8925], ["Al", 0.365, 0.6712, 0.922], ["Al", 0.0662, 0.9997, 0.8235], ["Al", 0.2398, 0.3975, 0.7188], ["O", 0.2127, 0.0104, 0.7437], ["Al", 0.9977, 0.3314, 0.669], ["O", 0.3258, 0.3872, 0.7866], ["O", 0.135, 0.3045, 0.6434], ["N", 0.2192, 0.7941, 0.784], ["N", 0.0183, 0.8817, 0.856], ["O", 0.6534, 0.3128, 0.9638], ["N", 0.3204, 0.1681, 0.6468], ["O", 0.4301, 0.5242, 0.7382], ["Al", 0.5067, 0.1645, 0.9482], ["Al", 0.6401, 0.9783, 0.9407], ["O", 0.1435, 0.4966, 0.8074], ["Al", 0.5828, 0.1544, 0.7673], ["N", 0.5125, 0.8503, 0.9069], ["Al", 0.6659, 0.6601, 0.6591], ["Al", 0.612, 0.4678, 0.8295], ["O", 0.1497, 0.8561, 0.9085], ["Al", 0.0955, 0.5303, 0.8743], ["Al", 0.0483, 0.3279, 0.831], ["O", 0.0948, 0.1838, 0.8263], ["Al", 0.9976, 0.1386, 0.9423], ["Al", 0.6519, 0.8316, 0.8846], ["N", 0.8735, 0.409, 0.6949], ["O", 0.1698, 0.4607, 0.6896], ["Al", 0.4938, 0.4365, 0.7663], ["O", 0.3757, 0.5276, 0.9035], ["Al", 0.4215, 0.2393, 0.8798], ["N", 0.6349, 0.3078, 0.8268], ["Al", 0.1505, 0.1741, 0.6677], ["N", 0.5126, 0.4921, 0.6471], ["Al", 0.4501, 0.3314, 0.671], ["N", 0.3335, 0.1636, 0.961], ["Al", 0.9308, 0.0038, 0.72], ["O", 0.9607, 0.9759, 0.9652], ["Al", 0.8292, 0.7111, 0.7202], ["N", 0.158, 0.3193, 0.9593], ["Al", 0.5791, 0.7163, 0.8094], ["Al", 0.8306, 0.1738, 0.8852], ["N", 0.7597, 0.8252, 0.7388], ["O", 0.6685, 0.8423, 0.9631], ["Al", 0.4895, 0.9451, 0.712], ["N", 0.1075, 0.4223, 0.7475], ["Al", 0.259, 0.5123, 0.7778], ["O", 0.6664, 0.6371, 0.6977], ["Al", 0.1766, 0.9406, 0.7801], ["N", 0.4498, 0.7569, 0.7023], ["Al", 0.3377, 0.0086, 0.6588], ["Al", 0.5198, 0.8563, 0.6624], ["O", 0.5439, 0.6973, 0.8497], ["O", 0.5741, 0.2852, 0.6916], ["O", 0.6943, 0.3442, 0.6419], ["Al", 0.2307, 0.0489, 0.925], ["Al", 0.9282, 0.257, 0.7642], ["O", 0.4259, 0.6972, 0.7872], ["Al", 0.8459, 0.6477, 0.7814], ["N", 0.3436, 0.7066, 0.647], ["O", 0.832, 0.0071, 0.8725], ["N", 0.5214, 0.2835, 0.7503], ["N", 0.4266, 0.3763, 0.8471], ["Al", 0.4513, 0.1134, 0.8262], ["O", 0.4936, 0.9768, 0.7492], ["Al", 0.0094, 0.5251, 0.7247], ["Al", 0.7132, 0.3665, 0.7244], ["Al", 0.7296, 0.3769, 0.8672], ["O", 0.8326, 0.1331, 0.9625], ["O", 0.051, 0.0344, 0.9163], ["N", 0.1905, 0.4298, 0.8605], ["Al", 0.8025, 0.0365, 0.669], ["O", 0.002, 0.4923, 0.6426], ["Al", 0.567, 0.7, 0.7214], ["Al", 0.9383, 0.682, 0.8454], ["N", 0.2682, 0.0884, 0.8086], ["Al", 0.1205, 0.716, 0.9346], ["O", 0.7152, 0.9061, 0.804], ["O", 0.7589, 0.558, 0.8575], ["Al", 0.9984, 0.8385, 0.6606], ["N", 0.2937, 0.2693, 0.7003], ["O", 0.1642, 0.8292, 0.9644], ["O", 0.3398, 0.6707, 0.9613], ["Al", 0.3945, 0.5215, 0.8639], ["O", 0.5229, 0.0124, 0.9647], ["N", 0.6835, 0.8433, 0.6479], ["Al", 0.0695, 0.4196, 0.9381], ["O", 0.834, 0.6773, 0.9636], ["N", 0.7688, 0.7909, 0.9071], ["N", 0.8514, 0.5724, 0.7413], ["Al", 0.5195, 0.0319, 0.8899], ["Al", 0.1919, 0.8787, 0.8694], ["O", 0.1473, 0.6928, 0.708], ["O", 0.0145, 0.9975, 0.643], ["Al", 0.3675, 0.1621, 0.7224], ["Al", 0.2691, 0.6504, 0.684], ["O", 0.6601, 0.082, 0.8581], ["Al", 0.6592, 0.1803, 0.6653], ["N", 0.535, 0.0362, 0.8017], ["N", 0.9785, 0.1342, 0.6896], ["N", 0.1575, 0.5899, 0.9136], ["Al", 0.8292, 0.376, 0.8177], ["N", 0.3759, 0.0455, 0.8634], ["O", 0.4811, 0.4813, 0.9629], ["N", 0.9023, 0.3715, 0.8607], ["O", 0.7627, 0.2574, 0.7507], ["N", 0.5027, 0.0205, 0.6435], ["Al", 0.3405, 0.3326, 0.9448], ["Al", 0.4121, 0.8636, 0.7817], ["Al", 0.1849, 0.3255, 0.8944], ["Al", 0.8402, 0.9229, 0.7748], ["N", 0.298, 0.2472, 0.9066], ["O", 0.1641, 0.8555, 0.644], ["N", 0.9948, 0.8617, 0.7013], ["Al", 0.8037, 0.8031, 0.9457], ["Al", 0.1199, 0.6521, 0.8113], ["N", 0.8764, 0.2371, 0.8052], ["Al", 0.8509, 0.4914, 0.6604], ["N", 0.637, 0.5813, 0.7941]]}, "definitions": "The barrier for holes is the channel's valence edge less the insulator's, and that for electrons is the insulator's conduction edge less the channel's. By our own rule, the glass's valence edge passes over one filled level for every 20 anions, which in oxides usually puts it 0.2 to 0.7 eV under the highest, and with nitrogen can put it further. Its conduction edge passes over up to as many empty levels that are spread over fewer than ten atoms.", "run_times": ["r²SCAN and HSE06 on the channel's crystal (8 atoms): 8 s on 16 vCPUs (Intel Xeon).", "melt, quench and vibrations of the glass with PET-MAD, 6 runs (132 atoms): 2,852 to 2,933 s each on 4 vCPUs (AMD EPYC).", "r²SCAN relaxation of the glass in the DFT code, 6 runs (132 atoms): 133 to 817 s each on 16 vCPUs (AMD EPYC, Intel Xeon).", "levels of the glass in the DFT code, once with HSE06 and twice with dielectric-dependent PBE0, 6 runs (132 atoms): 118 to 254 s each on 16 vCPUs (AMD EPYC, Intel Xeon).", "melt and quench of the insulator on the channel with PET-MAD, 10 runs (303 atoms): 832 to 2,089 s each on 16 vCPUs (AMD EPYC, Intel Xeon).", "r²SCAN relaxation of the stack in the DFT code, 10 runs (399 atoms): 154 to 648 s each on 16 vCPUs (AMD EPYC, Intel Xeon)."]}